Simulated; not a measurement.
{"formula": "Sr2V3O8(OH)", "space_group": "P2_1/m", "property": "dielectric response", "method": {"name": "r²SCAN+U (U = 1 eV on V) finite displacements for the vibrations and the Born charges, by forces and Berry phases, and HSE06 perturbation theory for the electronic permittivity, at 0 K, in its magnetic order", "program": "dft", "known_error": "In our tests of this method on magnetic insulators in which HSE06 gave a value, most of them with a U, the electronic permittivity was typically 5% from the measured one (12 crystals, whose mean errors reached 10%), and the static one typically 7% (15, many measured at room temperature, whose mean errors reached 21%), but no tested crystal was molecular or hydrogen-bonded."}, "notes": ["Perturbation theory here doesn't take r²SCAN with spin, so the electronic permittivity is HSE06's, on the same structure.", "Harmonic stretches of bonds to H lie several per cent above the real ones.", "The indices and the reflectance, at normal incidence, hold well below the gap and above the vibrations, and the polarisability is by Clausius and Mossotti's relation. A single permittivity is a mean over directions, and the single index and the reflectance follow from the mean electronic permittivity. The principal indices are listed lowest first, and the birefringence is their spread.", "Tensors have x along a and y in the plane of a and b, and a Born tensor is that of the atom at its site's listed position, with a row for each direction of the field. An element's sites are numbered in the structure's order.", "The listed frequencies are harmonic, at Γ and transverse, with each degenerate set given once, and a negative one is imaginary. Stability away from Γ wasn't calculated.", "The remaining notes are on the crystal's structure and ground state.", "In our tests on oxides, the gap in r²SCAN with a U missed measured ones by 0.5 eV on average, and was about as often too wide as too narrow.", "r²SCAN+U can choose the wrong magnetic order, or give one to a crystal that really has none."], "values": {"static_permittivity": null, "electronic_permittivity": 3.64, "ionic_permittivity": null, "refractive_index": 1.91, "principal_refractive_indices": [1.88, 1.883, 1.96], "birefringence": 0.08, "reflectance_below_the_gap": 0.097, "electronic_polarisability_Å3_per_formula_unit": 21.2, "static_permittivity_tensor": null, "electronic_permittivity_tensor": [[3.58, 0, -0.1], [0, 3.53, 0], [-0.1, 0, 3.8]], "born_charges_e": [{"site": "Sr1", "mean": 2.68, "tensor": [[2.46, 0, -0.06], [0, 2.78, 0], [0.32, 0, 2.8]]}, {"site": "Sr2", "mean": 2.88, "tensor": [[2.91, 0, 0], [0, 2.57, 0], [-0.33, 0, 3.17]]}, {"site": "V1", "mean": 3.48, "tensor": [[2.89, 0.07, -0.22], [-0.92, 3.59, 0.8], [-0.67, 0.39, 3.97]]}, {"site": "V2", "mean": 3.74, "tensor": [[3.34, 0, -0.47], [0, 3.67, 0], [-0.09, 0, 4.21]]}, {"site": "V3", "mean": 3.67, "tensor": [[4.0, 0, 0.09], [0, 3.31, 0], [0.16, 0, 3.71]]}, {"site": "O1", "mean": -2.06, "tensor": [[-3.1, 0, -1.15], [0, -1.52, 0], [-1.09, 0, -1.57]]}, {"site": "O2", "mean": -1.75, "tensor": [[-2.19, 0, -0.82], [0, -1.01, 0], [-1.1, 0, -2.06]]}, {"site": "O3", "mean": -1.79, "tensor": [[-2.63, 0, 1.36], [0, -0.78, 0], [0.93, 0, -1.95]]}, {"site": "O4", "mean": -1.87, "tensor": [[-2.01, 0, -0.1], [0, -2.16, 0], [0.16, 0, -1.44]]}, {"site": "O5", "mean": -1.83, "tensor": [[-2.46, 0, 1.21], [0, -0.91, 0], [1.34, 0, -2.12]]}, {"site": "O6", "mean": -2.08, "tensor": [[-1.16, 0.08, 0.46], [-0.08, -2.37, 1.2], [0.48, 1.04, -2.71]]}, {"site": "O7", "mean": -1.9, "tensor": [[-1.3, -0.26, -0.13], [-0.1, -2.51, -1.01], [-0.07, -1.12, -1.88]]}, {"site": "H", "mean": 0.81, "tensor": [[1.72, 0, -0.5], [0, 0.23, 0], [-0.44, 0, 0.47]]}], "infrared_active_frequencies_cm-1": [-26, 72, 83, 100, 107, 125, 131, 152, 156, 159, 173, 187, 195, 219, 228, 234, 240, 258, 266, 274, 304, 322, 340, 343, 353, 371, 387, 412, 423, 430, 442, 465, 496, 569, 718, 722, 769, 828, 850, 887, 906, 919, 981, 1077, 3124], "permittivity_that_each_adds": null, "other_optical_frequencies_cm-1": [56, 87, 92, 93, 106, 122, 135, 146, 156, 157, 169, 171, 188, 193, 207, 236, 244, 269, 287, 320, 344, 359, 366, 371, 394, 399, 418, 424, 471, 488, 517, 737, 758, 819, 837, 862, 878, 900, 923, 964, 1065, 3129], "highest_polar_longitudinal_frequency_cm-1": 3165}, "structure": {"cell": {"a": 7.611, "b": 6.116, "c": 8.773, "beta": 111.88}, "sites": [["Sr", "2e", 0.2628, 0.25, 0.7514], ["Sr", "2e", 0.6712, 0.25, 0.5902], ["V", "2a", 0, 0, 0], ["V", "2e", 0.0393, 0.25, 0.3407], ["V", "2e", 0.4434, 0.25, 0.1761], ["O", "2e", 0.1953, 0.25, 0.0575], ["O", "2e", 0.2705, 0.25, 0.4553], ["O", "2e", 0.5471, 0.25, 0.0375], ["O", "2e", 0.8183, 0.25, 0.9205], ["O", "2e", 0.9247, 0.25, 0.4701], ["O", "4f", 0.0144, 0.5117, 0.7801], ["O", "4f", 0.4889, 0.527, 0.7003], ["H", "2e", 0.7135, 0.25, 0.9621]], "relaxed_in": "r²SCAN+U (U = 1 eV on V)", "starting_structure": "a measured one from the Crystallography Open Database"}, "ground_state": {"method": "r²SCAN+U", "program": "dft", "energy_above_hull_meV_per_atom": 0, "magnetic_order": "antiferromagnetic"}, "notes_on_the_results": {"notes": ["The static permittivity is too unsure to count as a result. A vibration at Γ is imaginary, at 26i cm⁻¹, so in r²SCAN+U the crystal would distort, unless zero-point motion or heat holds it. The ions' response holds only at a minimum. Moving the atoms along the vibration at 26i cm⁻¹ would lower the space group to P2_1. From the electrons and the real vibrations alone, the static permittivity would be 13.7 along b, and from 9.20 to 13.8 in the plane of a and c, with a mean of 12.2.", "The lowest optical vibration's kinetic energy is 50% O and 46% Sr, and the highest one's 93% H.", "By site, the lowest vibration's kinetic energy is 26% Sr2, 20% Sr1, 16% O2 and 11% O3.", "The structure's symmetry forbids piezoelectricity.", "For comparison, the crystal was relaxed again and calculated wholly in PBEsol, with a U of 2.4 eV on V. Its volume there is 1.6% smaller. Its gap on the k-mesh is then 1.65 eV. That gives a mean electronic permittivity of 4.22 and no firm static one, with the lowest vibration at 27i cm⁻¹. That relaxation, and any run in PBEsol with phonons or Berry phases, count in this record's times, but not in its values."]}, "run_times": {"this_property": ["r²SCAN+U finite-difference Γ-point phonons with their ground state (30 atoms, 36 k-points, spin-polarised): 35 min on 16 vCPUs (AMD EPYC).", "r²SCAN+U single point with Berry-phase polarisation, 56 runs (30 atoms, 80 k-points, spin-polarised): 33 to 95 s each on 16 vCPUs (AMD EPYC), summing to 61 min.", "HSE06 single point (30 atoms, 18 k-points, spin-polarised): 8.3 min on 16 vCPUs (AMD EPYC).", "HSE06 DFPT permittivity and Born charges with their ground state (30 atoms, 18 k-points, further k-points of its own for the field's response, spin-polarised): 8.1 min on 32 vCPUs (AMD EPYC).", "PBEsol+U single point, 3 runs (30 atoms, spin-polarised): from 10 s (24 k-points) to 41 s (120 k-points) on 16 vCPUs (AMD EPYC), summing to 62 s.", "PBEsol+U search for the lowest filling of the orbitals (30 atoms, 8 k-points, spin-polarised, light settings): 2.0 min on 4 vCPUs (AMD EPYC).", "PBEsol+U relaxation (30 atoms, 24 k-points, spin-polarised, 7 steps): 23 s on 16 vCPUs (AMD EPYC).", "PBEsol+U single point with band energies, 2 runs (30 atoms, 120 k-points, spin-polarised): 46 s (bands at 42 k-points) and 58 s (bands at 110 k-points) on 16 vCPUs (AMD EPYC).", "PBEsol+U DFPT Γ-point phonons, permittivity and Born charges with their ground state (30 atoms, 48 k-points, further k-points of its own for the field's response, spin-polarised): 5.0 min on 16 vCPUs (AMD EPYC).", "PBEsol+U DFPT Γ-point phonons with their ground state (30 atoms, 160 k-points, spin-polarised): 22 min on 16 vCPUs (AMD EPYC).", "Together these used 40 vCPU-hours."]}}